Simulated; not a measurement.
{"formula": "BaSr5Ag", "space_group": "P2_1/m", "property": "Bader charges", "method": {"name": "r²SCAN, with Bader's analysis of the density", "program": "our DFT code", "known_error": "In our tests on over 100 crystals, our DFT code's and VASP's mean charges of an element differed by 0.01 e in the median, and by about 0.3 e at most, in perchlorates, where our DFT code's match a calculation with all the electrons."}, "notes": ["Sites are numbered by element in the order of the structure's list, and are given only where an element's atoms differ by 0.05 e or more.", "A Bader charge is not an oxidation state: in a salt it's usually smaller, and in an alloy it also counts how the atoms share the space.", "Our own script averages the atoms' charges, and gives any maximum of the density on a bond between two like atoms of a non-metal or metalloid to those atoms.", "Electrons between the atoms, as in an electride, count as an atom's unless the density has a maximum there.", "The remaining notes are on the crystal's structure and ground state.", "r²SCAN can give a metal moments that are too large, or that the real one lacks, and can choose the wrong order."], "values": {"mean_charges_e": {"Ba": 0.18, "Sr": 0.51, "Ag": -2.18}, "charges_of_unlike_sites_e": {"Sr1": 0.72, "Sr2": 0.08, "Sr3": 0.72, "Sr4": 0.88, "Sr5": 0.14}, "mean_basin_volumes_Å3": {"Ba": 56.4, "Sr": 45.8, "Ag": 60.4}, "electrons_outside_the_atoms_per_formula_unit": 0.53}, "structure": {"cell": {"a": 10.315, "b": 4.252, "c": 16.365, "beta": 94.92}, "sites": [["Ba", "2e", 0.0555, 0.25, 0.1169], ["Sr", "2e", 0.1256, 0.25, 0.3921], ["Sr", "2e", 0.2142, 0.25, 0.7478], ["Sr", "2e", 0.4225, 0.25, 0.2171], ["Sr", "2e", 0.6159, 0.25, 0.4338], ["Sr", "2e", 0.6728, 0.25, 0.023], ["Ag", "2e", 0.6227, 0.25, 0.6333]], "relaxed_in": "r²SCAN", "starting_structure": "a calculated one from the Alexandria database"}, "ground_state": {"method": "r²SCAN", "program": "our DFT code", "energy_above_hull_meV_per_atom": 56, "magnetic_order": "antiferromagnetic"}, "notes_on_the_results": {"notes": ["The density has maxima away from the nuclei, whose 0.53 electrons per formula unit belong to no atom.", "The basins leave out 3% of the cell, where the density is under 0.001 electrons per bohr³ or belongs to no atom."]}, "run_times": {"this_property": ["Our DFT code, r²SCAN single point with Bader charges, 2 runs (28 atoms, 72 k-points, spin-polarised): 23 to 30 min each on 32 vCPUs (Intel Xeon).", "Our DFT code, r²SCAN single point with Bader charges, with its SCF unconverged (28 atoms, 72 k-points, spin-polarised): 7.3 min on 16 vCPUs (AMD EPYC).", "Together these used 31 vCPU-hours."]}}